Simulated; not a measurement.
{"formula": "Hf2Ir5GaB2", "space_group": "P4/mbm", "property": "electric field gradients and quadrupole couplings", "method": {"name": "r²SCAN", "program": "dft", "known_error": "These runs use's own PAW data, which differ from the ground state's."}, "notes": ["The gradients are for atoms at rest. Vzz is the tensor's principal value of largest size. A coupling is the size of eQVzz/h, for the isotope's tabulated quadrupole moment Q (Stone, IAEA, INDC(NDS)-0833, 2021). A site's number counts its element's sites in the structure's order.", "Spin–orbit coupling is left out, which can move the gradients at and beside Hf and Ir. In our tests it moved some heavy elements' by next to nothing, and Bi's in Bi₂Se₃ by over half."], "caution": "Some of these results are doubtful; see the notes after them.", "structure": {"cell": {"a": 9.146, "c": 3.258}, "sites": [["Hf", "4g", 0.1763, 0.6763, 0], ["Ir", "2c", 0, 0.5, 0.5], ["Ir", "8j", 0.0711, 0.2157, 0.5], ["Ga", "2a", 0, 0, 0], ["B", "4g", 0.377, 0.877, 0]], "relaxed_in": "r²SCAN", "starting_structure": "a calculated one from the Alexandria database"}, "values": {"sites": {"Hf": {"Vzz_1e21_V_per_m2": 13.3, "asymmetry": 0.2, "isotope": "177Hf", "quadrupole_coupling_size_MHz": 1085, "highest_NQR_line_MHz": 232}, "Ir1": {"Vzz_1e21_V_per_m2": 14.8, "asymmetry": 0.17, "Vzz_axis": "along c", "isotope": "191Ir", "quadrupole_coupling_size_MHz": 291, "highest_NQR_line_MHz": 146}, "Ir2": {"Vzz_1e21_V_per_m2": 14.4, "asymmetry": 0.49, "Vzz_axis": "along c", "isotope": "191Ir", "quadrupole_coupling_size_MHz": 284, "highest_NQR_line_MHz": 147}, "Ga": {"Vzz_1e21_V_per_m2": 1.25, "asymmetry": 0.0, "isotope": "69Ga", "quadrupole_coupling_size_MHz": 5.16, "highest_NQR_line_MHz": 2.58}, "B": {"Vzz_1e21_V_per_m2": -0.36, "asymmetry": 0.22, "isotope": "11B", "quadrupole_coupling_size_MHz": 0.356, "highest_NQR_line_MHz": 0.179}}}, "ground_state": {"method": "r²SCAN", "program": "dft", "energy_above_hull_meV_per_atom": 32, "magnetic_order": "none"}, "notes_on_the_results": {"notes": ["By Löwdin's projections in the DFT code, Ir1's d orbitals hold 7.85 electrons, and dxy + dx²−y² − (dxz + dyz)/2 − dz² is −0.07, with z along the axis of Vzz; Ir2's d orbitals hold 7.94 electrons, and dxy + dx²−y² − (dxz + dyz)/2 − dz² is −0.05, with z along the axis of Vzz. These counts move charge from anions to cations, so they compare only between sites with like neighbours, and to about 0.03 electron. A positive imbalance makes Vzz more positive, but uneven p orbitals, which aren't counted, often outweigh it.", "The gradient at Ir1 and Ir2 is less sure than the known error says.", "At Hf, Ga and B, a coarser mesh of k-points may change the gradient by up to a quarter, or by 0.04 × 10²¹ V/m² where it is small."]}, "run_times": {"this_property": ["r²SCAN single point with electric field gradients (20 atoms, 650 k-points): 2.9 min on 4 vCPUs (Intel Xeon).", "r²SCAN single point with electric field gradients on a coarser k-mesh as a check (20 atoms, 324 k-points): 87 s on 4 vCPUs (Intel Xeon).", "r²SCAN single point (20 atoms, 324 k-points): 31 s on 16 vCPUs (Intel Xeon).", "Together these used 26 vCPU-minutes."]}}